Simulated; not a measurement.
{"property": "segregation of a dopant, solute or vacancy to a planar fault", "host": "Au", "host_structure": "fcc", "fault": "intrinsic stacking fault on (1 1 1)", "guest": "Ru on a site of Au", "series": ["Guests on sites of Au at the intrinsic stacking fault on (1 1 1) in fcc Au"], "definition": "A segregation energy is that of the cell with the guest at a site, less that with it at the reference, 13.1 Å from the fault's middle. A negative one means that the fault binds the guest.", "method": "r²SCAN, with plane waves and PAW, in a fixed periodic cell of 132 sites, in which the faults lie 26 Å apart and the guest 10.1 Å from its images. The learned potential PET-MAD, which knows no charge, relaxed 15 starts, with the guest or its neighbours pushed off each site. r²SCAN relaxed every atom, from each ideal site, keeping each start's symmetry. The plane waves faded out smoothly about a cutoff of 450 eV, with Gaussian smearing of 0.2 eV, and energies are taken to zero width. It was relaxed on 4×4×1 k-points, and its energy is on 6×6×2. The DFT code's search for lower electronic states ran on each final structure, on the coarser mesh, and included magnetic ones. PBEsol and RPBE repeated the main sites as single points on r²SCAN's structures, at 360 and 360 eV. The structures were scaled by 0.990 for PBEsol and 1.018 for RPBE, which brings the pure host to that functional's own volume. There is no spin–orbit coupling, and no vibration or temperature. Neighbours are listed out to 3.56 Å, or to 1.22 times the nearest one's distance if that is more.", "known_errors": "No segregation energy has been checked directly. The changes that they imply in an intrinsic fault's energy missed their check against four measured alloys of Cu and Ag, with 5 to 10% of solute: all fell, as measured, but the median error was 75% (8 mJ/m²), and the three of Cu fell too far. Wider or longer cells, or denser k-meshes, moved the energies of ten substitutional solutes in nonmagnetic elemental metals by 0.005 eV (5%) on average, and at most by 0.02. Larger cells weren't tried in compounds. A search with three times the starts and no symmetry changed one of 13 cases drawn at random, none of them an interstitial, by over 0.01 eV. That was Ni in TiN, by 0.06, which can leave its site in several directions. A metal's expansion is an estimate, corrected by the finer mesh's stress and a guessed stiffness, and can differ by 0.05 Å from its relaxed structure's.", "doubts": ["Some of these results are doubtful; see the notes after them."], "segregation_energy_on_the_site_nearest_the_fault's_middle_eV": {"r2SCAN": 0.13, "PBEsol": 0.138, "RPBE": 0.095}, "agreement": "The methods agree on the sign. They span 0.043, or 36% of their mean size.", "lowest_site_near_the_fault": {"height_ang": -5.98, "segregation_energy_eV": {"r2SCAN": 0.01, "PBEsol": 0.014, "RPBE": 0.009}}, "sites": [{"height_ang": -1.2, "segregation_energy_eV": {"r2SCAN": 0.13, "PBEsol": 0.138, "RPBE": 0.095}, "r2SCAN": {"without_the_guest": {"stacking": "hexagonal", "neighbours_ang": "6 Au at 2.916, 3 Au at 2.925, 3 Au at 2.935", "bader_charge_e": 0.0}, "neighbours_ang": "9 Au at 2.880, 3 Au at 2.914", "move_off_the_site_ang": 0.02, "bader_charge_e": 0.46, "moment_muB": 1.85, "segregation_on_the_coarser_mesh_eV": 0.105}}, {"height_ang": -3.59, "segregation_energy_eV": {"r2SCAN": 0.036, "PBEsol": 0.068, "RPBE": 0.043}, "r2SCAN": {"without_the_guest": {"stacking": "cubic", "neighbours_ang": "9 Au at 2.916, 3 Au at 2.925", "bader_charge_e": 0.0}, "neighbours_ang": "3 Au at 2.877, 6 Au at 2.885, 3 Au at 2.890", "move_off_the_site_ang": 0.0, "bader_charge_e": 0.47, "moment_muB": 1.87, "segregation_on_the_coarser_mesh_eV": 0.023}}, {"height_ang": -5.98, "segregation_energy_eV": {"r2SCAN": 0.01, "PBEsol": 0.014, "RPBE": 0.009}, "r2SCAN": {"without_the_guest": {"stacking": "cubic", "neighbours_ang": "12 Au at 2.917", "bader_charge_e": 0.0}, "neighbours_ang": "6 Au at 2.879, 6 Au at 2.885", "move_off_the_site_ang": 0.0, "bader_charge_e": 0.46, "moment_muB": 1.84, "segregation_on_the_coarser_mesh_eV": 0.01}}, {"height_ang": -10.74, "segregation_energy_eV": {"r2SCAN": 0.002}, "r2SCAN": {"without_the_guest": {"stacking": "cubic", "neighbours_ang": "12 Au at 2.916", "bader_charge_e": 0.0}, "neighbours_ang": "6 Au at 2.880, 6 Au at 2.885", "move_off_the_site_ang": 0.0, "bader_charge_e": 0.46, "moment_muB": 1.83, "segregation_on_the_coarser_mesh_eV": 0.001}}, {"height_ang": -13.12, "role": "the reference", "stands_at_eV": 0.0, "r2SCAN": {"without_the_guest": {"stacking": "cubic", "neighbours_ang": "12 Au at 2.916", "bader_charge_e": 0.0}, "neighbours_ang": "6 Au at 2.880, 6 Au at 2.885", "move_off_the_site_ang": 0.0, "bader_charge_e": 0.46, "moment_muB": 1.83}}], "change_in_the_fault's_energy_for_each_percent_of_those_sites_mJ_per_m2": {"about": "It's an estimate for dilute guests spread at random, with no segregation. One part sums the energies on the 6 atomic planes of Au nearest the fault, and is uncertain by about 0.7, from the reference alone. The other is from the fault's own stress, as each per cent changes the lattice by −0.049%, taken as alike along all axes.", "r2SCAN": 6.9, "its_parts": {"from_the_sites": 7.6, "from_the_lattice": -0.8}}, "relaxation_volume_at_the_reference_from_the_cell's_pressure_r2SCAN_ang3": -2.6, "clean_fault_r2SCAN": {"energy_mJ_per_m2": 30.8, "expansion_along_the_normal_ang": 0.04, "volume_for_each_site_ang3": 17.57}, "perfect_crystal_r2SCAN": {"space_group": "Fm-3m (225)", "unstrained_cell_to_which_the_indices_refer": {"a_ang": 4.124, "b_ang": 4.124, "c_ang": 4.124, "alpha": 90.0, "beta": 90.0, "gamma": 90.0}, "bulk_modulus_at_fixed_shape_and_sites_GPa": 154}, "structures_r2SCAN": {"about": "The atoms are those nearest the guest, in Å from it, with z along the fault's normal.", "cell_ang": [[8.749, -5.051, 0.0], [0.0, 10.103, 0.0], [0.0, 0.0, 26.241]], "at_a_height_of_-1.2_ang": ["Ru 0.000 0.000 0.000", "Au 1.441 0.832 -2.350", "Au 0.000 -1.664 -2.350", "Au -1.441 0.832 -2.350", "Au 1.436 2.496 0.019", "Au 2.880 -0.004 0.019", "Au -1.444 -2.492 0.019", "Au 1.444 -2.492 0.019", "Au -2.880 -0.004 0.019", "Au -1.436 2.496 0.019", "Au 1.433 0.827 2.398", "Au 0.000 -1.655 2.398", "Au -1.433 0.827 2.398", "Au -2.930 -1.692 -2.376", "Au 2.930 -1.692 -2.376", "Au 0.000 3.384 -2.376", "Au -2.936 -1.695 2.429", "Au 2.936 -1.695 2.429", "Au 0.000 3.391 2.429", "Au 0.000 0.000 4.819", "Au -1.460 -0.843 -4.748", "Au 0.000 1.685 -4.748", "Au 2.908 3.365 -2.366", "Au 1.460 -0.843 -4.748", "Au 4.368 0.836 -2.366", "Au -1.460 -4.201 -2.366", "Au 1.460 -4.201 -2.366", "Au -4.368 0.836 -2.366", "Au -2.908 3.365 -2.366", "Au 4.371 2.524 0.018"], "at_the_reference": ["Ru 0.000 0.000 0.000", "Au 1.441 0.832 -2.350", "Au -1.441 -0.832 2.350", "Au 1.441 -0.832 2.350", "Au 0.000 -1.664 -2.350", "Au 0.000 1.664 2.350", "Au -1.441 0.832 -2.350", "Au 1.443 2.499 0.000", "Au 2.885 0.000 0.000", "Au -1.443 -2.499 0.000", "Au 1.443 -2.499 0.000", "Au -2.885 0.000 0.000", "Au -1.443 2.499 0.000", "Au 2.931 1.692 2.386", "Au -2.931 -1.692 -2.386", "Au 0.000 -3.384 2.386", "Au 2.931 -1.692 -2.386", "Au -2.931 1.692 2.386", "Au 0.000 3.384 -2.386", "Au 1.459 0.842 4.751", "Au -1.459 -0.842 -4.751", "Au 0.000 -1.685 4.751", "Au 1.459 -0.842 -4.751", "Au -1.459 0.842 4.751", "Au 0.000 1.685 -4.751", "Au -4.368 -0.836 2.374", "Au 2.908 3.365 -2.374", "Au -2.908 -3.365 2.374", "Au 4.368 0.836 -2.374", "Au -1.461 -4.201 -2.374"]}, "notes_on_the_results": {"doubts": ["In PBEsol the largest moments at the main sites are 0, 0, 0 and 0 μB, unlike r²SCAN's, so its energies are of another magnetic state."]}, "run_times": ["r²SCAN relaxation of the perfect crystal, in the DFT code (1 atoms): 12 s on 8 vCPUs (AMD EPYC).", "r²SCAN relaxation of a fault, with single points of it and of the perfect crystal, in the DFT code (11 atoms): 203 s on 16 vCPUs (AMD EPYC).", "a search of a guest's sites and forms on the learned potential PET-MAD (132 atoms): 39 s on 16 vCPUs (Intel Xeon).", "r²SCAN runs of the wide cell without a guest, in the DFT code, 2 runs (132 atoms): 129 to 225 s each on 16 vCPUs (AMD EPYC, Intel Xeon 6975P-C).", "r²SCAN relaxation and single point of a guest at one site, in the DFT code, 5 runs (132 atoms): 3,386 to 7,645 s each on 16 vCPUs (AMD EPYC, AMD EPYC 9755, Intel Xeon, Intel Xeon 6975P-C, Intel Xeon Platinum 8488C).", "PBEsol search for the perfect crystal's volume, in the DFT code (1 atoms): 5 s on 8 vCPUs (AMD EPYC).", "PBEsol single points on r²SCAN's structures, in the DFT code, 4 runs (132 atoms): 397 to 1,076 s each on 16 vCPUs (AMD EPYC, AMD EPYC 9755, Intel Xeon).", "RPBE search for the perfect crystal's volume, in the DFT code (1 atoms): 5 s on 8 vCPUs (AMD EPYC).", "RPBE single points on r²SCAN's structures, in the DFT code, 4 runs (132 atoms): 537 to 1,774 s each on 16 vCPUs (AMD EPYC, Intel Xeon, Intel Xeon 6975P-C, Intel Xeon Platinum 8488C)."]}